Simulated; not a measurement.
{"formula": "Ca3Pd3Ga2", "space_group": "Cmcm", "property": "plasma frequency and Fermi velocity", "method": {"name": "r²SCAN", "program": "The DFT code and BoltzTraP2 26.3.1", "known_error": "In our tests on 28 metals, its plasma frequencies missed the measured ones by 13% in the median and were mostly too high, most of all in the magnets Fe and FeSn, at 1.7 and 2.6 times the measured."}, "notes": ["BoltzTraP2 interpolated the bands from 1910 irreducible k-points. The sums over the Fermi surface are at 300 K, without spin–orbit coupling. The plasma frequency is Drude's, unscreened. All electrons are taken to have one mean free path λ, which isn't calculated. Correlations that make electrons heavier are left out."], "structure": {"cell": {"a": 4.333, "b": 10.882, "c": 14.494}, "sites": [["Ca", "4c", 0, 0.1321, 0.25], ["Ca", "8f", 0, 0.4199, 0.1089], ["Pd", "4c", 0, 0.8239, 0.25], ["Pd", "8f", 0, 0.1199, 0.0381], ["Ga", "8f", 0, 0.2855, 0.5931]], "relaxed_in": "r²SCAN", "starting_structure": "a calculated one from the Alexandria database"}, "values": {"plasma_frequency_eV": 3.49, "rms_fermi_velocity_1e5_m_per_s": 4.25, "resistivity_times_mean_free_path_1e-16_ohm_m2": 19.5, "lowest_plasma_frequency_eV": 2.12, "highest_plasma_frequency_eV": 4.04, "resistivity_times_mean_free_path_along_best_axis_1e-16_ohm_m2": 15.1, "resistivity_times_mean_free_path_along_worst_axis_1e-16_ohm_m2": 42.0}, "ground_state": {"method": "r²SCAN", "program": "dft", "energy_above_hull_meV_per_atom": 46, "magnetic_order": "none"}, "notes_on_the_results": {"notes": ["The plasma frequency is 4.04 eV along a, 3.97 along c and 2.12 along b, with a root mean square of 3.49. On their own k-mesh, these sums have 0.55 states per eV and atom at the Fermi level.", "The resistivity times λ is 15.1 × 10⁻¹⁶ Ω m² along a, 15.5 along c and 42.0 along b, with a harmonic mean of 19.5."]}, "run_times": {"this_property": ["r²SCAN single point with band energies, 10 runs (16 atoms, 180 k-points): from 17 s (bands at 60 k-points) to 2.1 min (bands at 955 k-points) on 16 vCPUs (Intel Xeon), summing to 13 min.", "BoltzTraP2, band interpolation and Boltzmann transport, 5 runs (16 atoms, 9 bands): from 4 s (303 irreducible k-points) to 31 s (1,910 irreducible k-points) on 4 vCPUs, summing to 56 s.", "Together these used 3.6 vCPU-hours."]}}